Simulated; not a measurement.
{"material": "amorphous Sb₃₈Te₆₂", "family": "selector and phase-change alloys", "design": {"base": "Sb", "second": "Te", "second_percent": 62, "third": null, "third_percent": 0, "fourth": null, "fourth_percent": 0}, "nominal_atomic_percent": {"Sb": 38.0, "Te": 62.0}, "method": "A learned potential (a NEP) cooled 6 melts of about 100 atoms (starting temperature 1200 K) at 0.7 to 6.3 K/ps, under 0.3 GPa, and another, PET-MAD, annealed them. r²SCAN+rVV10 then relaxed each glass's atoms and volume at 0 K. The melts were cooled under a load, which was chosen to bring six trial glasses near their measured densities. So fast a quench leaves more disorder than a real glass has, and the composition may really crystallise or unmix. VASP then calculated the cells in r²SCAN+rVV10 at one k-point, without spin. A cell counts as relaxed if no force is over 0.15 eV/Å. A learned potential proposes how the ions follow a strain or a field, and directions in which it slides are pinned. That can leave one cell's modulus a fifth too high. The moduli are Voigt's averages, an upper bound. Neighbours are counted within 0.4 Å of the sum of their covalent radii but not across four-membered rings, and their means are over the atoms. The mean bond length averages each kind of bond's median. The formation energy is from the elements' crystals and molecules, whose runs had their own cutoff and k-meshes, with no correction. The electrons' responses are plain r²SCAN's. The spectrum is of independent electrons on a finer mesh, with the empty bands raised by HSE06's shift. Tauc's line is fitted where α is 100,000 to 400,000 per cm. The index is at 1550 nm, from that spectrum alone. The index leaves out the defects' absorption, below the Tauc gap or under 0.25 eV in r²SCAN. A nearly gapless cell's index can be a fifth from the others'.", "check_against_measurements": {"summary": "Against measurements on chalcogenide films and glasses, this method's mean error, and its root-mean-square error in a change, were: density 3% low and 4% (32 cases, and 1 with no value); Young's modulus 14% low and 20% (32 cases); index 7% high and 11% (18 cases); dielectric constant κ 4% high and 24% (8 cases, and 2 with no value); Tauc gap 22% low and 29% (27 cases). Over amorphous materials of all sorts, they were 1% high and 2% for 50 bond lengths, and 1% high and 13% for 53 coordination numbers. Between like materials the Tauc gap did no better than predicting no change. There were too few cases to judge dielectric constant κ. No formation energy or thermal conductivity was compared.", "properties": {"density": {"bar": "met", "least_change_taken_as_resolved": "10%"}, "Young's modulus": {"bar": "missed, with an error in a change of 20%, against a bar of 13% and 44% for predicting no change", "least_change_taken_as_resolved": "22%"}, "refractive index": {"bar": "missed, with an error in a change of 11%, against a bar of 3.5% and 22% for predicting no change", "least_change_taken_as_resolved": "13%"}, "mean bond length": {"bar": "missed, with an error in a change of 2.7% among films, against a bar of 2% and 22% for predicting no change", "least_change_taken_as_resolved": "4%"}, "mean coordination number": {"bar": "missed, with an error in a change of 13% (15% among films), against a bar of 10% and 69% for predicting no change", "least_change_taken_as_resolved": "17%"}}, "failed": {"Tauc gap, between like materials": "an error in a change of 29%, against a bar of 9% and 24% for predicting no change"}}, "remarks": ["Tauc's line is fitted to the cells' mean r²SCAN spectrum of independent electrons, raised by that much, where α is 100,000 to 400,000 cm⁻¹."], "density_g_per_cm3": {"mean": 5.92, "standard_error": 0.027, "cells": 6}, "youngs_modulus_gpa": {"mean": 21.799, "standard_error": 0.738, "cells": 5}, "refractive_index": {"mean": 5.216, "standard_error": 0.154, "cells": 4}, "tauc_gap_ev": {"mean": 0.63, "standard_error": 0.053, "cells": 4}, "mean_coordination": {"mean": 2.633, "standard_error": 0.015, "cells": 6}, "mean_bond_length_angstrom": {"mean": 2.904, "standard_error": 0.002, "cells": 6}, "formation_energy_ev_per_atom": {"mean": 0.002, "standard_error": 0.004, "cells": 6}, "reuss_lower_bound_on_youngs_modulus_gpa": 18.731, "neighbours": {"Sb": {"Sb": {"number": 0.184, "median_distance_angstrom": 2.969}, "Te": {"number": 3.14, "median_distance_angstrom": 2.906}}, "Te": {"Sb": {"number": 1.925, "median_distance_angstrom": 2.906}, "Te": {"number": 0.285, "median_distance_angstrom": 2.841}}}, "spectrum": {"note": "Near and below the gap it includes the defect states that so fast a quench leaves.", "photon_energy_ev": [0.1, 0.6, 1.1, 1.6, 2.1, 2.6, 3.1, 3.6], "epsilon_2": [0.0, 5.958, 10.875, 21.268, 26.924, 25.393, 20.26, 14.789]}, "notes_on_the_results": {"remarks": ["5 of the 6 melts showed Bragg peaks at first, and ended amorphous only when cooled again, faster.", "Cell 1 gave no response to a field. Its gap in r²SCAN is under 0.25 eV, which is too narrow for a finite field.", "Cell 1 gave no elastic constants. They came out unstable, which this method's noise can cause.", "Cell 2 gave no response to a field. Its Born charges missed their sum rule by over 0.1 e an atom, as a stalled run's can, and it is left out.", "Cell 3 gave no response to a field. Its gap in r²SCAN is under 0.25 eV, which is too narrow for a finite field.", "Cell 4 gave no response to a field. Its gap in r²SCAN is under 0.25 eV, which is too narrow for a finite field.", "HSE06's highest filled and lowest empty levels at Γ, which may be a defect's, lie 0.22, 0.87, 0.36, 0.26 eV apart in the cells. It puts the six levels on each side of the gap 0.24 eV further apart, on average, than r²SCAN does.", "The cells' own indices are 5.214, 5.276, 4.805, 5.565, and those cells' mean density is 5.935 g/cm³.", "These cells' mean spectrum absorbs at the index's wavelength (α is about 50,000 cm⁻¹), so that figure is the real part."]}, "run_times": ["melt and quench on a learned NEP in LAMMPS, and an anneal on PET-MAD-S 1.6, 6 runs (100 atoms): 1,080 to 1,484 s each on 4 vCPUs (AMD EPYC).", "r²SCAN+rVV10 relaxation in VASP, 6 runs (100 atoms): 850 to 7,372 s each on 16 vCPUs (AMD EPYC, Intel Xeon).", "r²SCAN response to a field in VASP, with no result, 3 runs: 104 to 151 s each on 16 vCPUs (AMD EPYC).", "r²SCAN+rVV10 elastic constants in VASP, with no result: 1,002 s on 16 vCPUs (Intel Xeon).", "HSE06 levels in VASP, 4 runs (100 atoms): 157 to 246 s each on 16 vCPUs (AMD EPYC, Intel Xeon).", "r²SCAN optical spectrum in VASP, 4 runs (100 atoms): 664 to 987 s each on 16 vCPUs (AMD EPYC, Intel Xeon).", "r²SCAN response to a field in VASP (100 atoms): 8,761 s on 16 vCPUs (AMD EPYC).", "r²SCAN+rVV10 elastic constants in VASP, 5 runs (100 atoms): 935 to 2,567 s each on 16 vCPUs (AMD EPYC, Intel Xeon)."]}